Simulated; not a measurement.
{"formula": "Ca2MnAs2", "space_group": "Cmc2_1", "property": "orbital make-up of the electronic states", "method": {"name": "r²SCAN, with Löwdin's projections of the states", "program": "our DFT code", "known_error": "In our tests on 61 crystals, our DFT code and VASP agreed within 0.05 eV on a centre and 1 point on a share nine times in ten, but another choice of orbitals often changes a share by 10 to 60% of itself, and typically moves a centre by 0.1 eV, or by 0.3 for an early metal's d and 0.7 for a metal's p."}, "notes": ["Our DFT code projects the states on free atoms' orbitals, made orthogonal by Löwdin's method, and our own script averages over energy, so counts and shares are approximate.", "A shell's centre is the mean energy of the middle 80% of its filled states, over all its element's atoms, and its marks are the means around their 10% and 90% points. Its count includes its share of the bonds, so a formally empty shell has one too.", "Energies are from the valence-band top, and states are counted down to −12 eV, or −17 for As 4s and As 4p. A shell may have gaps between its marks, so its centre is a mean and needn't be a level. Weight in a distant band can pull a mark far out, and the centre too.", "The shares of the highest filled and the lowest empty state are means over any states that are degenerate with them. Those within 0.3 eV can differ, since a flatter band nearby can outweigh that state.", "The rest of the states lies in shells that aren't named, such as most elements' outer s, or in no orbital, as between the atoms. Most metals' empty p shells aren't projected on, so their neighbours' counts and shares take in part of that weight.", "The empty d shell of Ca is projected on for the shares, and not for the counts.", "The d shell of Ca is wide enough to take in part of the neighbours' states, so its weight in the filled states can be too high.", "The remaining notes are on the crystal's structure and ground state.", "r²SCAN can choose the wrong magnetic order, or give one to a crystal that really has none."], "caution": "The crystal's structure or ground state is in some doubt; see the notes after the results.", "structure": {"cell": {"a": 4.225, "b": 15.911, "c": 7.267}, "sites": [["Ca", "4a", 0, 0.0343, 0], ["Ca", "4a", 0, 0.2038, 0.3388], ["Mn", "4a", 0, 0.4058, 0.1506], ["As", "4a", 0, 0.1717, 0.7393], ["As", "4a", 0, 0.4387, 0.7953]], "relaxed_in": "r²SCAN", "starting_structure": "a calculated one from the Alexandria database"}, "values": {"filled_shells": {"Mn 3d": {"electrons_per_atom": 5.5, "centre_eV": -2.73, "lower_mark_eV": -3.5, "upper_mark_eV": -0.8}, "As 4s": {"electrons_per_atom": 1.8, "centre_eV": -9.91, "lower_mark_eV": -10.3, "upper_mark_eV": -8.4}, "As 4p": {"electrons_per_atom": 4.8, "centre_eV": -1.73, "lower_mark_eV": -3.5, "upper_mark_eV": -0.4}}, "shares_within_0.3_eV_of_the_valence_band_top_percent": {"As 4p": 62, "Mn 3d": 21, "Ca 3d": 14, "the rest": 3}, "shares_within_0.3_eV_of_the_conduction_band_bottom_percent": {"Ca 3d": 45, "Mn 3d": 36, "As 4p": 3, "As 4s": 1, "the rest": 15}, "shares_of_the_highest_filled_state_percent": {"As 4p": 61, "Mn 3d": 29, "Ca 3d": 8, "the rest": 2}, "shares_of_the_lowest_empty_state_percent": {"Ca 3d": 51, "Mn 3d": 32, "As 4p": 2, "the rest": 15}}, "ground_state": {"method": "r²SCAN", "program": "our DFT code", "energy_above_hull_meV_per_atom": 0, "magnetic_order": "antiferromagnetic"}, "notes_on_the_results": {"notes": ["The remaining notes are on the crystal's structure and ground state.", "Without a U, the gap in r²SCAN of a compound with moments on an open d shell can be several times too narrow."]}, "run_times": {"this_property": ["Our DFT code, r²SCAN single point with density of states, 2 runs (20 atoms, 48 k-points, 392-point k-mesh for the density of states, spin-polarised): 4.5 to 4.8 min each on 16 vCPUs (AMD EPYC).", "Of these, the runs added for the analysis of the shells (methods run: r²SCAN) used 77 vCPU-minutes.", "Of these, the runs added for the analysis of the band edges (methods run: r²SCAN) used 73 vCPU-minutes.", "A calculation may also rest on runs that weren't added for it."]}}